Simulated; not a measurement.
{"formula": "YbI2", "space_group": "P-3m1", "property": "refractive index and optical absorption", "method": {"name": "r²SCAN+rVV10 by independent particles, moved to HSE06's gap, without excitons, local fields, phonons or spin–orbit coupling", "program": "dft", "known_error": "We have no test on compounds of ytterbium, and in our tests on 54 other crystals with direct gaps over 1.2 eV, it missed the refractive index measured below the gap by 3% on average."}, "notes": ["The onsets share the error of HSE06's gap. In our tests on two compounds of divalent ytterbium, HSE06's gap without spin–orbit coupling was 0.3 and 0.85 eV narrower than the measured one.", "HSE06 puts ytterbium's filled 4f levels too high, so a gap that starts from them is too narrow, and far too narrow with the coupling.", "The remaining notes are on the crystal's structure and ground state.", "r²SCAN binds trivalent Yb too weakly, by about 0.6 eV for each Yb atom beyond its usual error, and divalent YbCl₂ by 0.4, in our tests against measurement.", "r²SCAN puts ytterbium's filled 4f states too high, so the real gap may be much wider than r²SCAN's.", "The ground state's two gaps alone don't show whether spin–orbit coupling has inverted the bands.", "With spin–orbit coupling a gap in r²SCAN+rVV10 is usually too narrow, unless the bands are inverted, so it needn't be nearer the real one than the gap without."], "caution": "Some of these results are doubtful; see the notes after them.", "values": {"refractive_index_at_long_wavelengths": 1.98, "electronic_permittivity": 3.94, "refractive_index_at_589_nm": 2.07, "refractive_index_at_589_nm_by_polarisation": {"across c": 2.11, "along c": 1.97}, "birefringence_at_long_wavelengths": 0.099, "birefringence_at_589_nm": 0.148, "abbe_number": 13, "onset_of_direct_absorption_at_1_per_μm_eV": 3.12, "onset_above_band_gap_eV": 0.1, "onset_of_direct_absorption_at_10_per_μm_eV": 3.2, "direct_absorption_at_589_nm_per_μm": 0, "efficiency_of_an_ideal_solar_cell_0.5_μm_thick_by_direct_absorption_percent": 3.1}, "structure": {"cell": {"a": 4.402, "c": 6.983}, "sites": [["Yb", "1a", 0, 0, 0], ["I", "2d", "1/3", "2/3", 0.256]], "relaxed_in": "r²SCAN+rVV10", "starting_structure": "a calculated one from the Materials Project"}, "ground_state": {"method": "r²SCAN+rVV10", "program": "dft", "energy_above_hull_meV_per_atom": 0, "magnetic_order": "none"}, "notes_on_the_results": {"notes": ["The shift to HSE06's gap, of 2.25 eV, is probably set by d or f levels. It would then be false for the other transitions, and this spectrum far from the real one.", "Every transition is moved up by 2.25 eV, which makes the least direct gap 3.12 eV, as in HSE06. The band gap in HSE06 is 3.02 eV, and without phonons nothing is absorbed between the two.", "The transition across r²SCAN+rVV10's least direct gap, at M, is weak: its Kane energy 2|p|²/m is 0.16 eV, as a mean over polarisations (0.23 across c and 0.00 along c). No transition at that point up to 3.0 eV higher has a mean Kane energy of 1 eV. But absorption is strong just above that gap, so the transition across the least direct gap doesn't describe the edge.", "The polarisations' onsets lie close together: their spread, from where one reaches 1 per μm to where all do, is 0.08 eV.", "Up to 10 eV, the mean ε₂, smoothed, has peaks of 2.3 at 3.4 eV, 0.84 at 6.3 eV and 5.6 at 7.6 eV.", "Sunlight (AM1.5G) offers 1.8 mA/cm² above the band gap of 3.02 eV, of which a film 500 nm thick on a mirror, with no reflection at its front, absorbs 1.3 by direct transitions. With only the radiative loss of a perfect absorber with that gap, a film's efficiency would be 3.1%. That is as uncertain as the absorption near the edge.", "The shift exceeds the gap that it corrects, so the strength of the absorption near the edge is uncertain. Local fields would lower the index and the absorption most for light polarised perpendicular to its layers. In our tests on four layered semiconductors, that index less the one within the layers was 0.2 to 0.6 too high, so a large birefringence may be half the real one, and a small one many times too small or of the wrong sign. If p, d or f levels of I form a band edge, spin–orbit coupling mixes them, which can brighten a weak or forbidden transition, though not one that parity forbids. r²SCAN+rVV10 misplaces the f levels of Yb, so the transitions from or to them are unreliable.", "Spin–orbit coupling, which is left out, narrows the least direct gap by 0.62 eV, and may move the onsets by as much. The Abbe number would be lower, with the edge so near to blue light. A solar cell's efficiency could be far from this one."]}, "run_times": {"this_property": ["HSE06 single point with band energies (3 atoms, 144 k-points, bands at 1 k-point): 21 s on 16 vCPUs (AMD EPYC).", "r²SCAN+rVV10 single point with independent-particle optics, 2 runs (3 atoms, 320 k-points): 14 s (1 k-point for the optics, 12 empty bands) and 3.1 min (26 empty bands) on 4 vCPUs (AMD EPYC).", "Together these used 19 vCPU-minutes."]}}